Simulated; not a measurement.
{"formula": "Ag3Zn4Al2", "space_group": "C2/m", "property": "Bader charges", "method": {"name": "r²SCAN, with Bader's analysis of the density", "program": "our DFT code", "known_error": "In our tests on over 100 crystals, our DFT code's and VASP's mean charges of an element differed by 0.01 e in the median, and by about 0.3 e at most, in perchlorates, where our DFT code's match a calculation with all the electrons."}, "notes": ["Sites are numbered by element in the order of the structure's list, and are given only where an element's atoms differ by 0.05 e or more.", "A Bader charge is not an oxidation state: in a salt it's usually smaller, and in an alloy it also counts how the atoms share the space.", "Our own script averages the atoms' charges, and gives any maximum of the density on a bond between two like atoms of a non-metal or metalloid to those atoms.", "Electrons between the atoms, as in an electride, count as an atom's unless the density has a maximum there."], "structure": {"cell": {"a": 12.188, "b": 3.836, "c": 6.463, "beta": 112.3}, "sites": [["Ag", "2a", 0, 0, 0], ["Ag", "4i", 0.1179, 0, 0.6722], ["Zn", "4i", 0.2211, 0, 0.3392], ["Zn", "4i", 0.4422, 0, 0.6608], ["Al", "4i", 0.3365, 0, 0.9966]], "relaxed_in": "r²SCAN", "starting_structure": "a calculated one from the Alexandria database"}, "values": {"mean_charges_e": {"Ag": -0.67, "Zn": 0.05, "Al": 0.9}, "charges_of_unlike_sites_e": {"Ag1": -0.71, "Ag2": -0.65, "Zn1": 0.0, "Zn2": 0.11}, "mean_basin_volumes_Å3": {"Ag": 19.5, "Zn": 14.4, "Al": 11.9}}, "ground_state": {"method": "r²SCAN", "program": "our DFT code", "energy_above_hull_meV_per_atom": 53, "magnetic_order": "none"}, "run_times": {"this_property": ["Our DFT code, r²SCAN single point with Bader charges (9 atoms, 784 k-points): 18 s on 16 vCPUs (AMD EPYC)."]}}